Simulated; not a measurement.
{"property": "capture of carriers at a defect's level", "host": "zinc-blende GaAs", "formula": "GaAs", "space_group": "F-43m", "defect": "Sb on a site of Ga", "symbol": "Sb_Ga", "level": "(+2/+1)", "series": ["Capture at the levels of Sb_Ga in zinc-blende GaAs", "Capture at the (+2/+1) level of Sb_Ga in zinc-blende GaAs, alone and with a neighbouring defect", "Capture at the (+2/+1) level of defects on a site of Ga in zinc-blende GaAs", "Capture at the (+2/+1) level of Sb on a cation's site, in several hosts"], "method": "Every value is calculated by DFT, and not measured, in our plane-wave PAW DFT code. Each is under its method's name: the screened hybrid HSE06; DD-r²SCAN, which is r²SCAN with a share of 1/ε∞ = 0.086 of unscreened exact exchange; the middle-range hybrid HISS; or plain r²SCAN, whose gap is too narrow. The cell has 216 sites, on r²SCAN's lattice, with one mean-value k-point and smooth cutoffs centred on 300 eV (HSE06 and HISS) and 360 eV (DD-r²SCAN and r²SCAN). The defect's runs and the band edges take large frozen cores for As. Each charge's start came from a search of many sites, shapes and spins in r²SCAN and HSE06. HSE06 relaxed those starts. To find two states that a downhill path joins, one charge's structure is then given the other charge and relaxed. Each method relaxed both states at those spins, and followed each along the line through the minima, with closed shells kept unpolarised. Lower electronic states were searched for at both minima's structures, and not at the other points. The points take a looser SCF tolerance than the default, which moved a test's energy by under 0.2 meV. Where the carrier leaves its orbital on the defect, the difference of the two curves is extended as a straight line. Levels have Kumagai and Oba's correction (Phys. Rev. B 89, 195205), and count from that method's own band edges. The ions beyond the cell are added, as a second vibration that a point charge displaces, to the relaxation energies, Huang–Rhys factors, light, barriers and cross-sections. Cross-sections follow Alkauskas, Yan and Van de Walle (Phys. Rev. B 90, 075202), on each method's anharmonic curves. All take HSE06's electron–phonon coupling with the bands within 26 meV of the edge, uncorrected for the cell's charge, and a point charge's Sommerfeld factor at HSE06's harmonic mean mass. That analysis is by our own code. There is no spin–orbit coupling, dispersion term, vibrational entropy or narrowing of the gap by vibrations.", "lab_check": {"result": "This kind missed most of the marks that were set before it was compared with measurements. Only its levels passed. The figures are HSE06's, mostly for Si, Ge and GaN, and no gate oxide or silicon nitride was checked.", "levels": "Passed in HSE06 and DD-r²SCAN, and missed in the other two. 55 of 57 were found, and missed by 0.13 eV on average (10% of the gap), and by up to 0.67. DD-r²SCAN's missed by 0.13, HISS's by 0.18 and r²SCAN's by 0.28. Differences within a host missed by 0.14 eV, which is 90% of their mean size, though those over 0.2 eV had the right sign in 93% of pairs. The only three in oxides (Ga₂O₃ and ZnO) were all about 0.4 eV too shallow (34 to 71% of their depth). HSE06's gaps of GaN and AlN are 8% too narrow, and the other hybrids' 5 to 16% too wide. Oxides' gaps may be further off.", "relaxation_energies": "Missed. 20 were too large by 0.17 eV on average (53% of the measured mean), as an offset and not a factor, and the other hybrids' were larger still. In GaN about 0.07 eV of that comes from how the measured ones are defined. Changes within a host were good to 28%, and those over 0.1 eV had the right sign in 96% of pairs. Ten phonon energies were 37% too low, largely as they leave out the ions beyond the cell.", "light": "Missed. All 16 energies were too low, by 0.45 eV on average (17%; DD-r²SCAN's missed by 12% and HISS's by 11%) and by up to 1.3 in ZnO, though changes over 0.2 eV within a host all had the right sign. Ten widths in GaN were within 11% on average, but their order was unreliable.", "cross_sections": "Missed badly. 30 of 44 got a value. The 16 that release under three times their relaxation energy were off by a median factor of 10, and by up to 10⁵. The other 14 were off by a median factor of about 6,000, and by up to 10¹⁰ or more, nearly all too low, as were all 7 at attractive centres.", "barriers": "Missed. The cross-sections' own had a value for only 11, which missed by 0.02 eV on average, or as much as their size. Of the 16 classical barriers on the curves, 8 were under 0.1 eV, and the rest were 0.12 to 2.3 eV. So a high barrier or a small cross-section here doesn't show that the real capture is slow."}, "known_error": "A random sample, of 69 levels of 25 defects, was repeated in HSE06 in a cell about twice as large, at one k-point. In gaps over 2 eV the levels moved by 0.3% of the gap on average, the relaxation energies by 1.5% of their mean and the barriers by 5% of theirs. In narrower gaps those were 1.3%, 7% and 27%, the last mostly in a few cases. Cross-sections typically moved under twofold, but at worst by over 10⁵ (in Ge). By the later, fuller set of those repeats, about one in nine distances between the minima, and one in seven Huang–Rhys factors, moved by 10% or more. Searching 26 crossings in all coordinates changed their barriers by about 20% of their mean, and lowered 5 by over 0.1 eV. In a small cell, VASP's HSE06 repeated 172 sums of the two relaxation energies to 0.3% of their mean in the wider gaps, and to 0.5% in the narrower. In one more it ended in another electronic state, and was 55% higher. A barrier that rests on an extended curve is rough. Searching 47 defects again, with three times the random moves, found a state that was over 0.1 eV lower at 5 of their 154 stable charges (3%), all in oxides.", "definitions": "Q is the mass-weighted distance along the straight line from the higher charge's minimum (x = 0) to the lower's (x = 1). A charge's relaxation energy is its energy at the other's structure above its own minimum. Its phonon energy is from the cell's curvature along Q about that minimum, and its Huang–Rhys factor counts the phonons in its relaxation. A barrier on the curves is the least classical energy at which the two states meet, with the carrier at its band's edge. Tunnelling or a crossing off the line can make a real activation energy far lower, and a repulsive centre's field adds to it. Marcus's is (released − λ)²/4λ, for the mean relaxation energy λ, where the two are within twofold. A capture is inverted if it releases more than the final charge's relaxation energy. Light's energies are vertical ones, between the level and that band's edge. They're given where they lie in the gap and both charges keep the carrier on the defect, and don't show that it glows. A width is at half height, for a Gaussian. It takes one vibration along the line for all those in the cell, and so is narrower than they would give wherever soft and stiff ones both take part. A cross-section is for direct capture by many phonons alone, into one final structure, and is the coefficient over √(3kT/m), with the density-of-states mass. It leaves out capture through excited or hydrogen-like states, other vibrations, Auger capture and light, so a real one can be far larger. The carrier is taken to be in its band, though many oxides trap holes by themselves. A host's atom between the sites, with an empty site beside it, has sometimes just swung aside by about 1 Å, with its bonds whole. A small v is a vacancy.", "notes_with_values_in_HSE06_unless_they_name_another_method": ["Some of these results are doubtful; see the notes after them."], "band_gap_eV": {"HSE06": 1.35, "DD-r²SCAN": 1.35, "HISS": 1.72, "r²SCAN": 0.96}, "level_above_valence_band_eV": {"HSE06": 0.78, "DD-r²SCAN": 0.71, "HISS": 1.0, "r²SCAN": 0.49}, "distance_between_the_minima_u½Å": {"HSE06": 1.98, "DD-r²SCAN": 2.03, "HISS": 2.06, "r²SCAN": 1.95}, "longest_move_of_an_atom_Å": {"HSE06": 0.09, "DD-r²SCAN": 0.1, "HISS": 0.1, "r²SCAN": 0.09}, "part_of_each_relaxation_energy_from_ions_beyond_the_cell_eV": 0.01, "states": [{"charge": 2, "net_spin_μB": 0, "structure_in_HSE06": "One Sb lies on a 4-fold site of Ga, with 4 As at 2.60 to 2.61 Å.", "relaxation_energy_eV": {"HSE06": 0.18, "DD-r²SCAN": 0.18, "HISS": 0.2, "r²SCAN": 0.17}, "phonon_energy_meV": {"HSE06": 19, "DD-r²SCAN": 19, "HISS": 20, "r²SCAN": 19}, "Huang_Rhys_factor": {"HSE06": 9.0, "DD-r²SCAN": 9.4, "HISS": 10.0, "r²SCAN": 8.6}}, {"charge": 1, "net_spin_μB": 1, "structure_in_HSE06": "One Sb lies on a 4-fold site of Ga, with 4 As at 2.66 to 2.68 Å.", "relaxation_energy_eV": {"HSE06": 0.18, "DD-r²SCAN": 0.18, "HISS": 0.2, "r²SCAN": 0.16}, "phonon_energy_meV": {"HSE06": 18, "DD-r²SCAN": 18, "HISS": 19, "r²SCAN": 18}, "Huang_Rhys_factor": {"HSE06": 9.2, "DD-r²SCAN": 9.5, "HISS": 10.0, "r²SCAN": 8.6}}], "electron_capture": {"reaction": "Sb_Ga(+2) + e⁻ → Sb_Ga(+1)", "centre": "attractive", "energy_released_eV": {"HSE06": 0.57, "DD-r²SCAN": 0.64, "HISS": 0.72, "r²SCAN": 0.47}, "barrier_rests_on_an_extended_curve_in": "HSE06, DD-r²SCAN and HISS", "barrier_on_the_curves_eV": {"HSE06": 0.26, "DD-r²SCAN": 0.34, "HISS": 0.41, "r²SCAN": 0.17}, "Marcus's_barrier_eV": {"HSE06": 0.21, "DD-r²SCAN": 0.28, "HISS": 0.33, "r²SCAN": 0.14}, "emitted_light_eV": {"HSE06": 0.39, "DD-r²SCAN": 0.46, "HISS": 0.52, "r²SCAN": 0.3}, "its_width_at_0_K_eV": {"HSE06": 0.14, "DD-r²SCAN": 0.14, "HISS": 0.15, "r²SCAN": 0.13}, "absorbed_light_that_frees_the_carrier_eV": {"HSE06": 0.75, "DD-r²SCAN": 0.82, "HISS": 0.92, "r²SCAN": 0.63}, "doubts_on_the_cross_section": "In HSE06 the capture releases over three times its relaxation energy, where one vibration gives far too little, and other routes usually take over. An attractive centre often captures much faster through its hydrogen-like states.", "direct_multiphonon_cross_section_at_300_K_cm²": {"HSE06": 2.5e-16, "DD-r²SCAN": 2.5e-17, "HISS": 4.4e-18, "r²SCAN": 2.8e-15}, "its_range_among_the_hybrids_in_decades": 1.8, "in_HSE06": {"coupling_eV_per_u½Å": 0.041, "coupling_taken_at": "Sb_Ga(+1)", "Sommerfeld_factor_at_300_K": 5.9, "coefficient_at_300_K_cm³_per_s": 1.2e-08, "cross_section_cm²": {"150 K": 1.8e-17, "450 K": 1.1e-15}, "its_activation_energy_near_300_K_eV": 0.1}}, "hole_capture": {"reaction": "Sb_Ga(+1) + h⁺ → Sb_Ga(+2)", "centre": "repulsive", "energy_released_eV": {"HSE06": 0.78, "DD-r²SCAN": 0.71, "HISS": 1.0, "r²SCAN": 0.49}, "barrier_on_the_curves_eV": {"HSE06": 0.57, "DD-r²SCAN": 0.43, "HISS": 0.89, "r²SCAN": 0.17}, "Marcus's_barrier_eV": {"HSE06": 0.52, "DD-r²SCAN": 0.38, "HISS": 0.79, "r²SCAN": 0.16}, "emitted_light_eV": {"HSE06": 0.6, "DD-r²SCAN": 0.53, "HISS": 0.8, "r²SCAN": 0.33}, "its_width_at_0_K_eV": {"HSE06": 0.14, "DD-r²SCAN": 0.14, "HISS": 0.15, "r²SCAN": 0.13}, "absorbed_light_that_frees_the_carrier_eV": {"HSE06": 0.96, "DD-r²SCAN": 0.89, "HISS": 1.2, "r²SCAN": 0.66}, "doubts_on_the_cross_section": "In HSE06 the capture releases over three times its relaxation energy, where one vibration gives far too little, and other routes usually take over.", "direct_multiphonon_cross_section_at_300_K_cm²": {"HSE06": 7e-24, "DD-r²SCAN": 2.4e-22, "HISS": "under 1e-24", "r²SCAN": 2.3e-19}, "in_HSE06": {"coupling_eV_per_u½Å": 0.0017, "coupling_taken_at": "Sb_Ga(+2)", "Sommerfeld_factor_at_300_K": 0.13, "coefficient_at_300_K_cm³_per_s": 1.1e-16, "cross_section_cm²": {"150 K": "under 1e-24", "450 K": 4.4e-22}, "its_activation_energy_near_300_K_eV": 0.27}}, "agreement_between_methods": {"the_level_lies": {"in the gap's upper half": "HSE06, DD-r²SCAN, HISS and r²SCAN"}, "the_lower_barrier_on_the_curves_is": {"the electron's": "HSE06, DD-r²SCAN and HISS", "neither, within 0.05 eV or both too high": "r²SCAN"}, "the_electron's_capture_is": {"inverted": "HSE06, DD-r²SCAN, HISS and r²SCAN"}, "the_hole's_capture_is": {"inverted": "HSE06, DD-r²SCAN, HISS and r²SCAN"}, "range_of_λ_among_the_hybrids_as_percent_of_its_mean": 13}, "atoms_in_HSE06": {"orbital_that_takes_the_carrier": "By Löwdin's projections at x = 0.5 and one k-point, which can make like atoms differ, it has 18% on Sb1 (mostly s), 14% on As2 (mostly p), 14% on As3 (mostly p), 14% on As1 (mostly p) and 10% on As4 (mostly p), and 7% on the half of the atoms that is furthest from the defect.", "bonds_and_near_distances_that_change_most_Å_from_+2_to_+1": ["As2–Sb1 2.605 → 2.682", "As3–Sb1 2.605 → 2.682", "As1–Sb1 2.605 → 2.681", "As4–Sb1 2.606 → 2.660", "As2–Ga1 2.500 → 2.458", "Ga2–As1 2.501 → 2.459"], "columns": "atom | place at x = 0, in Å from the defect's middle | move to x = 1, in Å | moments at x = 0 and 1, in μB | Bader charges likewise", "nearest_atoms": ["Sb1 | 0.00 0.00 0.00 | 0.02 -0.02 0.02 | 0.00 0.09 | 0.56 0.59", "As1 | 1.51 1.50 1.51 | 0.04 0.07 0.04 | 0.00 0.16 | -0.64 -0.71", "As2 | 1.51 -1.51 -1.50 | 0.04 -0.04 -0.07 | 0.00 0.16 | -0.64 -0.71", "As3 | -1.50 -1.51 1.51 | -0.07 -0.04 0.04 | 0.00 0.16 | -0.64 -0.71", "As4 | -1.50 1.50 -1.50 | -0.01 0.01 -0.01 | 0.00 0.10 | -0.64 -0.71", "Ga1 | -0.05 -2.89 -2.88 | 0.02 -0.01 -0.01 | 0.00 0.01 | 0.81 0.81", "Ga2 | -0.05 2.88 2.89 | 0.02 0.01 0.01 | 0.00 0.01 | 0.81 0.81"]}, "curves_in_HSE06": {"columns": "x | Q in u½Å | the cell's energy in eV above its own minimum, of Sb_Ga(+2) | of Sb_Ga(+1). Brackets mark a point that the curve leaves out, as one charge's electrons are changing their state there or before it, and a dash one that wasn't obtained.", "points": ["-3.65 | -7.23 | 2.617 | –", "-2.73 | -5.42 | 1.415 | –", "-1.83 | -3.63 | 0.614 | (1.266)", "-0.91 | -1.81 | 0.147 | 0.593", "0.00 | 0.00 | 0.000 | 0.161", "0.25 | 0.50 | 0.011 | 0.091", "0.50 | 0.99 | 0.042 | 0.040", "0.75 | 1.49 | 0.093 | 0.010", "1.00 | 1.98 | 0.164 | 0.000", "1.93 | 3.83 | 0.593 | 0.137", "2.96 | 5.87 | 1.341 | 0.593", "4.03 | 7.99 | 2.405 | 1.390", "5.18 | 10.28 | (3.823) | 2.587"]}, "host_crystal": {"primitive_cell_Å": ["2.8340 -2.8341 0.0000", "-2.8340 0.0000 -2.8340", "2.8340 2.8341 0.0000"], "supercell_matrix": [[3, 6, 3], [3, 0, 3], [3, 0, -3]], "nearest_image_Å": 17, "means_over_directions_in_r²SCAN": {"optical_permittivity": 11.67, "static_permittivity": 13.6, "mean_longitudinal_optical_phonon_meV": 36}, "masses_of_one_band_and_valley_in_HSE06": {"electron": {"density_of_states": 0.061, "harmonic_mean": 0.061}, "hole": {"density_of_states": 0.58, "harmonic_mean": 0.13}}}, "notes_on_the_results": {"notes_with_values_in_HSE06_unless_they_name_another_method": ["In this host bonds that should be equal can come out slightly unequal. "]}, "run_times": ["HSE06 relaxation and search for lower electronic states in our DFT code, 3 runs (216 atoms): 28 to 31 s each on one H100.", "HSE06 in our DFT code: both charges' relaxations, the points of both curves, and the searches for lower electronic states (216 atoms): 224 s on one H100.", "HSE06 relaxation of the perfect supercell, and band edges in the primitive cell, in our DFT code (216 atoms): 13 s on one H200.", "HSE06 electron–phonon couplings with the band edges in our DFT code (216 atoms): 176 s on one H100.", "DD-r²SCAN in our DFT code: both charges' relaxations, the points of both curves, and the searches for lower electronic states (216 atoms): 297 s on one H100.", "DD-r²SCAN relaxation of the perfect supercell, and band edges in the primitive cell, in our DFT code (216 atoms): 17 s on one H100.", "HISS in our DFT code: both charges' relaxations, the points of both curves, and the searches for lower electronic states (216 atoms): 264 s on one H100.", "HISS relaxation of the perfect supercell, and band edges in the primitive cell, in our DFT code (216 atoms): 24 s on one H100.", "r²SCAN in our DFT code: both charges' relaxations, the points of both curves, and the searches for lower electronic states (216 atoms): 1,761 s on 32 vCPUs (AMD EPYC 9755).", "r²SCAN relaxation of the perfect supercell, and band edges in the primitive cell, in our DFT code (216 atoms): 34 s on 32 vCPUs (AMD EPYC)."]}